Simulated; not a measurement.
{"kind": "a ferroelectric domain wall in a random alloy", "material": "Al₀.₆₆₇Ga₀.₃₃₃N", "phase": "wurtzite (P6₃mc), whose non-polar parent has flat hexagonal layers. That phase is assumed, and needn't be the stable one, nor switch in practice", "condition": "on its own relaxed lattice", "wall": "180° wall on (21-30), an IDB* with a kink every 2½ cells, whose step moves those kinks", "method": "Plane-wave PAW DFT at 0 K, with no applied field and no zero-point energy, in the DFT code, whose builds are named with the runs below. The main method is r²SCAN+rVV10, on whose forces the structures were relaxed. The periodic cell has 216 sites and two walls, and is 28 Å long. It holds one random arrangement (number 2), with the guests spread evenly over the planes, and its lattice is the single domain's, relaxed in the host's shape. The wall's energy is the mean of four walls, from two cells in which the domains have changed places, so that the alloy's local preference for either domain cancels. One wall was then put at four places, 1.0 Å apart, which climbing elastic bands join. The learned potential PET-MAD proposed starts and steps. It relaxed 6 shaken copies of each single domain, 11 of each place of the wall and several starting paths for each band, and DFT tried the lowest. A copy of a single domain in which a row had reversed wasn't counted, though in a rich alloy one can be lower. The values in r²SCAN, PBEsol, LDA and HSE06 are single points on the main method's structures, stretched as each one's lattice of the pure host is, which tend to agree better than separate relaxations would. In a rich alloy the pure host's stretch leaves the other methods under stress. The DFT code's energies are on a shifted 2×2×1 k-mesh, at a cutoff of 540 eV (510 in HSE06). Its search for lower electronic states was on for each of those points, which were closed shells, without spin. Each step reverses only two columns, so its barrier goes by the few cations in those, and no mean is given.", "numerical_checks": "One arrangement in a small cell is only a sample. Along one series of AlScN the wall's energy strayed from a smooth trend by up to about 20%. Barriers hold only for the cell that is named, since in AlN eight lone defects' effects on one changed by 100% of their mean size, on average, in a cell of twice the area.", "series": ["The 180° wall on (21-30), an IDB* with a kink every 2½ cells, whose step moves those kinks, in AlN alloyed with Ga, in arrangement 2, changing the share of its Al that is replaced", "The 180° wall on (21-30), an IDB* with a kink every 2½ cells, whose step moves those kinks, in AlN with about 33% of its Al replaced, in arrangement 2, changing the guests"], "lab_check": "No measured barrier or binding energy was found, nor any directly measured wall energy, so those are unchecked. The main method met five of six marks on walls' structure and gap, which were set beforehand. At GaN's (10-10) wall one domain's Ga layers lie 7.5 pm along c from the other's N layers, against a measured 8 ± 1 (7% less), and the wall expands by 4.7 pm, against 0 ± 4, which is the miss (1.7% of the planes' spacing; Labat et al., doi:10.1021/acsnano.5b03857). That plane is lower than (11-20), as is seen. The gap there is unchanged within 0.4%, where luminescence suggests a fall of 0.55% (arXiv:1607.04036). That met its mark only barely, so small changes of a gap shouldn't be trusted. In GaN with 31% Sc, the steps between facing columns are 2% larger for the metals, and 15% smaller for N, than those imaged in a film that its authors modelled at that share (arXiv:2312.08645).", "wall_energy_mJ_per_m2": {"r²SCAN+rVV10": 327, "r²SCAN": 311, "PBEsol": 315, "LDA": 334, "HSE06": 310}, "agreement": "The methods agree on the sign of the wall's energy, and span 7% of the largest value.", "frame": "The wall lies in the xy plane, with the domain A above it and B below, and a step moves it upwards, so that B grows. From the non-polar parent, A's cations are shifted against its anions towards +x, and B's towards −x, and at a 90° wall both towards +z as well. A row is a line of atoms along x.", "steps": [{"band": 1, "cations_in_the_rows_that_reverse": {"Al": 3, "Ga": 1}, "barrier_upwards_and_downwards_eV": {"r²SCAN+rVV10": [1.155, 1.165], "r²SCAN": [1.158, 1.168], "PBEsol": [1.056, 1.068], "LDA": [1.095, 1.107], "HSE06": [1.14, 1.151]}}, {"band": 2, "cations_in_the_rows_that_reverse": {"Ga": 2, "Al": 2}, "barrier_upwards_and_downwards_eV": {"r²SCAN+rVV10": [1.158, 1.168], "r²SCAN": [1.163, 1.172], "PBEsol": [1.065, 1.077], "LDA": [1.108, 1.114], "HSE06": [1.155, 1.162]}}, {"band": 3, "cations_in_the_rows_that_reverse": {"Al": 3, "Ga": 1}, "barrier_upwards_and_downwards_eV": {"r²SCAN+rVV10": [1.239, 1.178], "r²SCAN": [1.241, 1.183], "PBEsol": [1.14, 1.077], "LDA": [1.174, 1.123], "HSE06": [1.223, 1.171]}}], "in_r²SCAN+rVV10": {"lattice_Å": {"a": 3.126, "c": 5.049}, "shift_between_the_domains_as_a_share_of_the_pure_host's": 1.035, "wall's_area_in_the_cell_Å2": 83.5, "pure_host's_wall_energy_mJ_per_m2": 292, "bonds_and_charges": {"about": "An ion's neighbours are the counter-ions within 1.27 times the mean of its three shortest bonds.", "in_a_single_domain": {"Ga": {"ions_by_number_of_neighbours": {"4": 36}, "shortest_mean_longest_bond_Å": [1.922, 1.942, 1.964], "least_and_most_Bader_charge": [1.65, 1.67]}, "N": {"least_and_most_Bader_charge": [-2.5, -1.68]}, "Al": {"ions_by_number_of_neighbours": {"4": 72}, "shortest_mean_longest_bond_Å": [1.872, 1.891, 1.907], "least_and_most_Bader_charge": [2.5, 2.5]}}, "within_2.9_Å_of_the_walls": {"Ga": {"ions_by_number_of_neighbours": {"4": 16}, "shortest_mean_longest_bond_Å": [1.891, 1.935, 1.999], "least_and_most_Bader_charge": [1.66, 1.68]}, "N": {"least_and_most_Bader_charge": [-2.5, -1.87]}, "Al": {"ions_by_number_of_neighbours": {"4": 32}, "shortest_mean_longest_bond_Å": [1.846, 1.885, 1.925], "least_and_most_Bader_charge": [2.5, 2.5]}}}}, "gap_on_the_k-mesh,_which_misses_Γ,_in_a_single_domain_and_with_the_walls_eV": {"r²SCAN+rVV10": [4.73, 4.68], "HSE06": [5.58, 5.52]}, "structure_in_r²SCAN+rVV10": {"about": "The atoms within 2.9 Å of the plane where the domains were joined, in Å.", "cell": [[10.098, 0.0, 0.0], [0.0, 8.272, 0.0], [-0.003, 2.952, 27.711]], "atoms": ["Ga -0.444 2.374 -2.741", "N 2.650 2.371 -2.749", "Ga 4.603 2.365 -2.752", "N 7.705 2.370 -2.749", "Al 2.070 4.138 -2.410", "N 0.183 4.178 -2.384", "Al 7.143 4.138 -2.395", "N 5.255 4.150 -2.389", "Al -0.451 7.673 -1.706", "N 2.677 7.710 -1.758", "Ga 4.614 7.679 -1.727", "N 7.756 7.679 -1.720", "Al 2.088 1.179 -1.411", "N 0.178 1.131 -1.413", "Al 7.170 1.165 -1.409", "N 5.266 1.168 -1.415", "Al -0.439 4.769 -0.718", "N 2.704 4.715 -0.751", "Al 4.617 4.753 -0.739", "N 7.746 4.736 -0.726", "Ga 2.092 6.486 -0.387", "N 0.103 6.505 -0.349", "Al 7.169 6.476 -0.386", "N 5.256 6.453 -0.399", "Ga 0.247 1.784 0.413", "N 2.240 1.770 0.375", "Ga 5.311 1.789 0.403", "N 7.310 1.771 0.381", "Al 2.786 3.518 0.709", "N -0.333 3.572 0.731", "Al 7.855 3.519 0.709", "N 4.693 3.554 0.693", "Al 0.248 7.096 1.435", "N 2.166 7.117 1.450", "Ga 5.304 7.096 1.425", "N 7.300 7.088 1.400", "Al 2.784 0.585 1.723", "N -0.358 0.563 1.778", "Al 7.857 0.574 1.714", "N 4.672 0.600 1.768", "Al 0.280 4.147 2.401", "N 2.168 4.168 2.357", "Ga 5.338 4.141 2.395", "N 7.277 4.169 2.370", "Al 2.762 5.913 2.754", "N -0.328 5.900 2.768", "Al 7.877 5.914 2.740", "N 4.649 5.898 2.765"]}, "run_times": ["r²SCAN+rVV10 relaxation of the unit cell, with starts or steps proposed by the learned potential PET-MAD, and its Berry phases (4 atoms): 26 s on 8 vCPUs (AMD EPYC).", "r²SCAN+rVV10 relaxations and elastic bands of a clean wall in the DFT code, with starts or steps proposed by the learned potential PET-MAD (108 atoms): 710 s on 8 vCPUs (AMD EPYC).", "r²SCAN+rVV10 single points, with a search for lower electronic states (108 atoms): 142 s on 8 vCPUs (AMD EPYC).", "r²SCAN+rVV10 relaxations of the alloy's two single domains, in the DFT code, with starts or steps proposed by the learned potential PET-MAD (216 atoms): 363 s on 16 vCPUs (AMD EPYC).", "r²SCAN+rVV10 relaxations of the alloy with the wall at one place, in the DFT code, with starts or steps proposed by the learned potential PET-MAD, 5 runs (216 atoms): 274 to 438 s each on 16 vCPUs (AMD EPYC).", "r²SCAN+rVV10 elastic bands of one step of the wall, in the DFT code, with starts or steps proposed by the learned potential PET-MAD, 3 runs (216 atoms): 1,199 to 1,660 s each on 16 vCPUs (AMD EPYC, Intel Xeon).", "r²SCAN+rVV10 single points, with a search for lower electronic states (216 atoms): 679 s on 16 vCPUs (AMD EPYC).", "r²SCAN relaxation of the unit cell, with starts or steps proposed by the learned potential PET-MAD, and its Berry phases (4 atoms): 22 s on 8 vCPUs (AMD EPYC).", "r²SCAN single points, with a search for lower electronic states (216 atoms): 524 s on 16 vCPUs (AMD EPYC).", "PBEsol relaxation of the unit cell, with starts or steps proposed by the learned potential PET-MAD, and its Berry phases (4 atoms): 20 s on 8 vCPUs (AMD EPYC).", "PBEsol single points, with a search for lower electronic states (216 atoms): 316 s on 16 vCPUs (AMD EPYC).", "LDA relaxation of the unit cell, with starts or steps proposed by the learned potential PET-MAD, and its Berry phases (4 atoms): 17 s on 8 vCPUs (AMD EPYC).", "LDA single points, with a search for lower electronic states (216 atoms): 283 s on 16 vCPUs (Intel Xeon).", "HSE06 relaxation of the unit cell, with starts or steps proposed by the learned potential PET-MAD (4 atoms): 19 s on 8 vCPUs (AMD EPYC).", "HSE06 single points, with a search for lower electronic states (216 atoms): 130 s on one H200."]}